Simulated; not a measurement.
{"formula": "Ta3VRu4", "space_group": "Pmmm", "property": "relaxed structure and formation energy", "method": {"name": "r²SCAN", "program": "dft", "known_error": "On magnetic metals in our tests, it missed measured formation enthalpies by 0.08 eV per atom and volumes by 2% on average. Its competing phases and elements may have used any of our builds. Put on one zero, their energies agreed within 0.13 meV per atom in nine of ten, but about one magnetic run in fifty ended in another state."}, "notes": ["A learned potential took the relaxation's first steps, and DFT finished it. No distortion of lower symmetry was looked for, except any that an order of spins or orbitals brings, so the crystal may be unstable against one.", "The values with spin–orbit coupling rest on a further run, with no atom moved and the spins started along c. All the others leave it out.", "The hull is built from a list of measured and predicted phases of these elements, in the same method. Most of those were relaxed by a learned potential and then loosely by DFT, which in a few left the potential's cell as it was.", "In our tests the cohesive energies of 22 transition metals missed by 0.4 eV per atom on average, and a compound carries its elements' errors in proportion.", "The states at the Fermi level are averaged over about 0.1 eV.", "A label such as Ta1 counts that element's sites, in the structure's order.", "The formation energy is relative to bcc Ta, bcc V and hcp Ru.", "Our list of phases has no other structure of this formula, so none was compared.", "r²SCAN can give a metal moments that are too large, or that the real one lacks, and can choose the wrong order."], "caution": "Some of these results are doubtful; see the notes after them.", "values": {"formation_energy_eV_per_atom": -0.35, "energy_above_hull_meV_per_atom": 61, "cohesive_energy_eV_per_atom": 7.07, "band_gap_eV": 0.0, "states_at_fermi_level_per_eV_per_atom": 0.66, "unenhanced_sommerfeld_coefficient_mJ_per_K2_per_mol_of_atoms": 1.57, "density_g_per_cm3": 13.52, "volume_Å3_per_atom": 15.32, "magnetic_order": "antiferromagnetic", "kind_of_order_is_decided_in_this_method": true, "net_moment_μB_per_formula_unit": 0.0, "formation_energy_with_spin_orbit_eV_per_atom": -0.358, "band_gap_with_spin_orbit_eV": 0.0, "states_at_fermi_level_with_spin_orbit_per_eV_per_atom": 0.66, "dimensions_of_bonding": 3, "is_polar": false, "nearest_neighbours_Å": {"Ta–Ru": 2.62, "V–Ru": 2.71}, "neighbours": {"Ta1": "8 Ru (4 at 2.68 and 4 at 2.71 Å) and 6 Ta (4 at 3.14 and 2 at 3.28 Å)", "Ta2": "8 Ru (2 at 2.62, 4 at 2.71 and 2 at 2.82 Å), 2 V at 2.97 Å and 4 Ta (2 at 3.14 and 2 at 3.28 Å)", "V": "8 Ru (4 at 2.71 and 4 at 2.76 Å), 4 Ta at 2.97 Å and 2 V at 3.28 Å", "Ru1": "8 Ta (4 at 2.71 and 4 at 2.82 Å) and 4 Ru at 3.02 Å", "Ru2": "4 Ta at 2.62 Å, 4 V at 2.71 Å and 4 Ru at 3.09 Å", "Ru3": "6 Ta (2 at 2.68 and 4 at 2.71 Å), 2 V at 2.76 Å and 4 Ru (2 at 3.02 and 2 at 3.09 Å)"}, "lowest_mixture_of_other_formulas": [{"formula": "TaRu", "space_group": "P2/m", "share_of_atoms": 0.65, "formation_energy_eV_per_atom": -0.429, "structure_is_from": "our own calculations"}, {"formula": "Ta2VRu5", "space_group": "Pbam", "share_of_atoms": 0.2, "formation_energy_eV_per_atom": -0.384, "structure_is_by_analogy": true}, {"formula": "V2Ru", "space_group": "I4/mmm", "share_of_atoms": 0.15, "formation_energy_eV_per_atom": -0.374, "structure_is_from": "OQMD"}], "energy_above_that_mixture_meV_per_atom": 61}, "structure": {"cell": {"a": 3.283, "b": 4.306, "c": 8.673}, "sites": [["Ta", "1a", 0, 0, 0], ["Ta", "2r", 0, 0.5, 0.2642], ["V", "1c", 0, 0, 0.5], ["Ru", "1f", 0.5, 0.5, 0], ["Ru", "1h", 0.5, 0.5, 0.5], ["Ru", "2s", 0.5, 0, 0.2444]], "relaxed_in": "r²SCAN", "before_relaxation": {"source": "a calculated one from the Alexandria database", "space_group": "Pmmm", "cell": {"a": 3.394, "b": 4.284, "c": 8.547}, "sites": [["Ta", "1a", 0, 0, 0], ["Ta", "2r", 0, 0.5, 0.2631], ["V", "1c", 0, 0, 0.5], ["Ru", "1f", 0.5, 0.5, 0], ["Ru", "1h", 0.5, 0.5, 0.5], ["Ru", "2s", 0.5, 0, 0.2526]]}}, "notes_on_the_results": {"notes": ["Against the structure on which the magnetic orders were first compared, the lowest one's relaxation strains the crystal by up to 1.2%."]}, "run_times": {"relaxation_and_ground_state": ["The learned potential PET-OMat, first guess at the structure, which DFT may not use (8 atoms): 8 s on 4 vCPUs (AMD EPYC).", "r²SCAN single point, 8 runs (8 atoms): from 9 s (378 k-points, light settings) to 32 s (432 k-points, spin-polarised, light settings) on 4 vCPUs (AMD EPYC), summing to 3.2 min.", "r²SCAN single point, 14 runs (spin-polarised): from 8 s (16 atoms, 180 k-points, light settings) to 47 s (32 atoms, 108 k-points, light settings) on 16 vCPUs, summing to 5.1 min.", "r²SCAN relaxation, 6 runs (spin-polarised): from 28 s (16 atoms, 144 k-points, 6 steps) to 51 s (16 atoms, 384 k-points, 6 steps) on 16 vCPUs (AMD EPYC), summing to 4.1 min.", "r²SCAN single point with band energies (16 atoms, 384 k-points, bands at 153 k-points, spin-polarised): 50 s on 16 vCPUs (AMD EPYC).", "r²SCAN single point with density of states (16 atoms, 108 k-points, 864-point k-mesh for the density of states, spin-polarised): 30 s on 16 vCPUs (AMD EPYC).", "r²SCAN+SOC single point with density of states (16 atoms, 108 k-points, 864-point k-mesh for the density of states): 98 s on 16 vCPUs (AMD EPYC).", "Together these used 3.5 vCPU-hours."]}}